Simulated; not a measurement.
{"formula": "BiSb11", "space_group": "Cm", "property": "relaxed structure and formation energy", "method": {"name": "r²SCAN+rVV10", "program": "dft"}, "notes": ["A learned potential took the relaxation's first steps, and DFT finished it. No distortion of lower symmetry was looked for, except any that an order of spins or orbitals brings, so the crystal may be unstable against one.", "The values with spin–orbit coupling rest on a further run, with no atom moved. All the others leave it out.", "The hull is built from a list of measured and predicted phases of these elements, in the same method. Most of those were relaxed by a learned potential and then loosely by DFT, which in a few left the potential's cell as it was.", "Without spin–orbit coupling, which lowers free atoms of Tl, Pb, Bi and Po, the cohesive energy is too high.", "The states at the Fermi level are averaged over about 0.1 eV.", "A label such as Sb1 counts that element's sites, in the structure's order.", "The formation energy is relative to rhombohedral Bi and rhombohedral Sb.", "Our list of phases has no other structure of this formula, so none was compared."], "structure": {"cell": {"a": 7.526, "b": 13.021, "c": 8.026, "beta": 108.23}, "sites": [["Bi", "2a", 0, 0, 0], ["Sb", "2a", 0.2347, 0, 0.6994], ["Sb", "2a", 0.5009, 0, 0.5009], ["Sb", "2a", 0.7282, 0, 0.2048], ["Sb", "4b", 0.0011, 0.3333, 0.0056], ["Sb", "4b", 0.2316, 0.3326, 0.6983], ["Sb", "4b", 0.238, 0.1699, 0.2054], ["Sb", "4b", 0.4994, 0.3343, 0.5012]], "relaxed_in": "r²SCAN+rVV10", "before_relaxation": {"source": "a guess, made by putting other elements into another crystal's structure, and relaxing or resizing it with learned potentials", "space_group": "Cm", "cell": {"a": 7.518, "b": 13.033, "c": 8.216, "beta": 107.8}, "sites": [["Bi", "2a", 0, 0, 0], ["Sb", "2a", 0.2314, 0, 0.6926], ["Sb", "2a", 0.5008, 0, 0.5002], ["Sb", "2a", 0.7274, 0, 0.2002], ["Sb", "4b", 0.0014, 0.3335, 0.0069], ["Sb", "4b", 0.2295, 0.3328, 0.6912], ["Sb", "4b", 0.2356, 0.1699, 0.2003], ["Sb", "4b", 0.4987, 0.3338, 0.5001]]}}, "values": {"formation_energy_eV_per_atom": 0.002, "energy_above_hull_meV_per_atom": 5, "cohesive_energy_eV_per_atom": 2.77, "band_gap_eV": 0.0, "states_at_fermi_level_per_eV_per_atom": 0.04, "unenhanced_sommerfeld_coefficient_mJ_per_K2_per_mol_of_atoms": 0.09, "density_g_per_cm3": 6.88, "volume_Å3_per_atom": 31.12, "magnetic_order": "none", "formation_energy_with_spin_orbit_eV_per_atom": 0.007, "band_gap_with_spin_orbit_eV": 0.0, "states_at_fermi_level_with_spin_orbit_per_eV_per_atom": 0.04, "dimensions_of_bonding": 3, "is_polar": true, "nearest_neighbours_Å": {"Sb–Sb": 2.91, "Bi–Sb": 3.0}, "neighbours": {"Bi": "6 Sb (3 at 3.00 and 3 at 3.41 Å) [octahedron, uneven bonds, angles 79 to 95°]", "Sb1 and Sb5": "5 Sb (3 at 2.92 to 2.93 and 2 at 3.42 to 3.43 Å) and 1 Bi at 3.41 Å", "Sb2, Sb4 and Sb7": "6 Sb (3 at 2.91 to 2.93 and 3 at 3.33 to 3.43 Å) [octahedron, uneven bonds, angles 78 to 97°]", "Sb3 and Sb6": "5 Sb (2 at 2.91 and 3 at 3.33 to 3.40 Å) and 1 Bi at 3.00 Å"}, "lowest_mixture_of_other_formulas": [{"formula": "Sb", "share_of_atoms": 0.833}, {"formula": "BiSb", "space_group": "R3m", "share_of_atoms": 0.167, "formation_energy_eV_per_atom": -0.015, "structure_is_from": "the Materials Project"}], "energy_above_that_mixture_meV_per_atom": 5}, "notes_on_the_results": {"notes": ["The strongest bonds, judged by their lengths, form a three-dimensional network, which would be layers without the Sb–Sb bonds of 3.33 Å or more.", "The relaxed crystal is itself among the listed phases, one built by analogy with a form of Sc₆BiSb₅.", "No moments survive from a start with parallel spins.", "It has no gap, as the valence and conduction bands overlap, by at least 0.31 eV.", "With spin–orbit coupling it has no gap, as the valence and conduction bands overlap by at least 0.25 eV. Without it there is none, as they overlap by at least 0.31 eV. The two overlaps come from different k-points, so a change in them needn't all be the coupling's."], "on_the_method": {"known_error": "On compounds with a large volume per atom in our tests, it missed measured formation enthalpies by 0.06 eV per atom and volumes by 1.7% on average. Its competing phases and elements may have used any of our builds. Put on one zero, their energies agreed within 0.13 meV per atom in nine of ten, but about one magnetic run in fifty ended in another state."}}, "run_times": {"relaxation_and_ground_state": ["The learned potential PET-MAD, first guess at the structure, which DFT may not use (12 atoms): 13 s on 4 vCPUs (AMD EPYC).", "r²SCAN+rVV10 single point (12 atoms, 3×3×3 k-mesh, spin-polarised): 24 s on 4 vCPUs (AMD EPYC).", "r²SCAN+rVV10 single point, 2 runs (12 atoms, 100 k-points, light settings): 7 s and 14 s (spin-polarised) on 16 vCPUs (AMD EPYC).", "r²SCAN+rVV10 relaxation, 3 runs (12 atoms): from 20 s (48 k-points, 8 steps) to 51 s (294 k-points, 5 steps) on 16 vCPUs (AMD EPYC), summing to 1.8 min.", "r²SCAN+rVV10 single point with band energies, 3 runs (12 atoms, 135 k-points): from 22 s (bands at 41 k-points) to 37 s (bands at 193 k-points) on 16 vCPUs (AMD EPYC), summing to 85 s.", "r²SCAN+rVV10 single point with density of states (12 atoms, 63 k-points, 504-point k-mesh for the density of states): 46 s on 16 vCPUs (AMD EPYC).", "r²SCAN+rVV10+SOC single point with density of states (12 atoms, 63 k-points, 504-point k-mesh for the density of states): 3.9 min on 16 vCPUs (AMD EPYC).", "r²SCAN+rVV10+SOC single point with band energies (12 atoms, 63 k-points, bands at 12 k-points): 37 s on 16 vCPUs (AMD EPYC).", "Together these used 2.4 vCPU-hours."]}}